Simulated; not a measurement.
{"material": "I4/m Zr₅Te₄(110) on P6₃/mmc Ti₂AlC(0001)", "family": "joints between two conductors", "design": {"substrate": "Ti2AlC", "film": "Zr5Te4", "fit": 1}, "method": "One abrupt interface between two stoichiometric slabs in vacuum, at 0 K, with the film strained to the substrate. Indices are on the axes of each space group's standard setting. Each crystal was relaxed beforehand in r²SCAN+rVV10 in VASP. The learned potential PET-MAD ranked its faces and endings, and with D3 chose the arrangement, and but for magnetic metals and some other magnets set the film's thinning and inner displacements and each slab's far face, which DFT holds as they are. r²SCAN+rVV10 in our DFT code (PAW, 480 eV, dipole correction) relaxed up to 6 Å on each side of the interface, and the same atoms of each slab alone, for up to three pairs of endings. The values are those of the pair with the highest work of separation less the cost of its two cuts, which is the potential's less what the bare slabs gain in DFT.", "check_against_measurements": {"summary": "The works were compared with published values for 30 pairs. The 6 pairs of solid elements, whose values rest on estimated surface energies, were 0.27 J/m² off (root mean square), but the 24 of a metal on a carbide, nitride or boride, mostly measured as liquid drops and then raised by 28% (the median by which the solid metals' calculated surface energies exceed their liquids' measured surface tensions), were 1.3 J/m² too high on average, and their differences hardly beat predicting none (1.15 against 1.26 J/m²). The work functions of 41 faces, nearly all of elements, were 0.31 eV off, and 0.11 eV too low on average. Works between other compounds, and the distance, are unchecked. About a fifth of the library was added after this comparison: most of its magnets, ordered alloys and semimetals, every crystal of over 24 atoms, and those with Pr, Nd or a noble gas.", "properties": {"work of separation": {"bar": "missed, with an error in a change of 1.18 J/m², against a bar of 0.45 and 1.44 for predicting no change", "least_change_taken_as_resolved": "1.45 J/m²"}, "contact potential": {"bar": "missed, with an error in a change of 0.41 eV, against a bar of 0.30 and 0.82 for predicting no change", "least_change_taken_as_resolved": "0.45 eV"}}}, "warnings": ["Nothing tests how far the two crystals would react in time, or whether this interface could be grown. Other faces, endings or oxygen contents can give very different values."], "substrate": {"formula": "Ti2AlC", "space_group": "P6_3/mmc", "lattice_lengths_A": [3.052, 3.052, 13.682], "face": "(0001)", "cells_in_the_ending": 1, "outer_planes_before_relaxing": "Ti, C at 1.1 Å, Ti at 2.3 Å", "on_the_relaxed_bare_face": "each element's outermost atom lies at a depth of 0.0 Å for Ti, 1.1 Å for C and 4.6 Å for Al", "bare_work_function_eV": 4.82}, "film": {"formula": "Zr5Te4", "space_group": "I4/m", "lattice_lengths_A": [10.804, 10.804, 3.87], "face": "(110)", "cells_in_the_ending": 1, "outer_planes_before_relaxing": "ZrTe, Te at 0.8 Å, Zr at 2.1 Å, Zr at 2.5 Å", "on_the_relaxed_bare_face": "each element's outermost atom lies at a depth of 0.0 Å for Te and 0.4 Å for Zr", "note": "The lattice lengths are the unstrained crystal's, and the bare levels the strained film's.", "bare_work_function_eV": 3.64}, "fit": "4 cells of Zr₅Te₄(110) on 15 of Ti₂AlC(0001), with [1-11] along [5-4-10], in 121.0 Å² and 192 atoms; the film is strained by +4.8% and −2.4% in the plane and −0.6% along its normal", "values": {"work_of_separation_J_per_m2": 2.36, "shortest_distance_across_A": 2.75, "contact_potential_eV": -1.18}, "standard_errors": {}, "definitions": {"work_of_separation_J_per_m2": "The energy to part the interface into two relaxed slabs, with the film still strained.", "shortest_distance_across_A": "The shortest distance between an atom of the substrate and one of the film.", "contact_potential_eV": "The film's work function less the substrate's, on the bare faces that join."}, "search": ["the learned potential PET-MAD, with D3's dispersion, relaxed 32 placings of 2 pairs of endings, and has a work of separation of 2.77 J/m² for this one", "Ti₂AlC ends, before relaxing and in one cell of its face, in Ti, C at 1.1 Å, Ti at 2.3 Å", "Zr₅Te₄ ends, before relaxing and in one cell of its face, in ZrTe, Te at 0.8 Å, Zr at 2.1 Å, Zr at 2.5 Å"], "other_endings": ["in the same DFT with Ti₂AlC ending in Al, Ti at 2.3 Å, which ranks 1.32 J/m² behind: contact potential −0.67 eV and work of separation 1.07 J/m², with a bare work function of 4.31 eV for Ti₂AlC and Zr–Al nearest across (its joined cell's furthest atom, of Al, moved 0.40 Å)"], "bonding": "shortest distance across 2.75 Å (Te–Ti, the film's atom first); contacts within 1.17 times their covalent radii and 0.7 Å of both atoms' shortest: Te–Ti 16.5 per nm² at 2.75–3.47 Å, Zr–Ti 9.9 per nm² at 2.84–3.52 Å", "structure": {"cell_A": [[-1.526, 7.929, 0.0], [-15.26, 0.0, 0.0], [0.0, 0.0, 40.32]], "symbols": "Al Ti C Ti Al Ti C Ti Al Ti C Ti Al Ti C Ti Al Ti C Ti Al Ti C Ti Al Ti C Ti Al Ti C Ti Al Ti C Ti Al Ti C Ti Al Ti C Ti Al Ti C Ti Al Ti C Ti Al Ti C Ti Al Ti C Ti Al Ti C Ti Al Ti C Ti Al Ti C Ti Al Ti C Ti Al Ti C Ti Al Ti C Ti Al Ti C Ti Al Ti C Ti Al Ti C Ti Al Ti C Ti Al Ti C Ti Al Ti C Ti Al Ti C Ti Al Ti C Ti Al Ti C Ti Te Zr Te Zr Zr Zr Te Zr Te Te Zr Te Zr Zr Zr Te Zr Te Te Zr Te Zr Zr Zr Te Zr Te Te Zr Te Zr Zr Zr Te Zr Te Te Zr Te Zr Zr Zr Te Zr Te Te Zr Te Zr Zr Zr Te Zr Te Te Zr Te Zr Zr Zr Te Zr Te Te Zr Te Zr Zr Zr Te Zr Te", "substrate_atoms": 120, "positions_from_the_learned_potential_A": [[-12.2, 1.76, 7.08], [-10.68, 0.88, 9.32], [-13.73, 7.93, 10.48], [-12.21, 1.76, 11.63], [-10.68, 0.88, 13.88], [-12.2, 1.75, 16.16], [-13.73, 7.92, 17.26], [-10.66, 0.83, 18.44], [-13.73, 4.4, 7.08], [-12.21, 3.52, 9.32], [-13.73, 2.64, 10.48], [-13.73, 4.4, 11.63], [-12.21, 3.52, 13.88], [-13.72, 4.36, 16.1], [-13.73, 2.6, 17.31], [-12.23, 3.52, 18.4], [-15.25, 7.05, 7.08], [-13.73, 6.17, 9.32], [-15.26, 5.29, 10.48], [-15.26, 7.05, 11.63], [-13.73, 6.17, 13.88], [-15.25, 7.04, 16.1], [-15.26, 5.24, 17.19], [-13.76, 6.15, 18.33], [-9.15, 1.76, 7.08], [-7.63, 0.88, 9.32], [-10.68, 7.93, 10.48], [-9.15, 1.76, 11.63], [-7.63, 0.88, 13.88], [-9.15, 1.8, 16.17], [-9.15, 0.02, 17.26], [-7.62, 0.88, 18.44], [-10.68, 4.4, 7.08], [-9.15, 3.52, 9.32], [-10.68, 2.64, 10.48], [-10.68, 4.4, 11.63], [-9.16, 3.52, 13.88], [-10.67, 4.39, 16.14], [-10.68, 2.65, 17.35], [-9.18, 3.59, 18.51], [-12.2, 7.05, 7.08], [-10.68, 6.17, 9.32], [-12.21, 5.29, 10.48], [-12.21, 7.05, 11.63], [-10.68, 6.17, 13.88], [-12.2, 7.05, 16.1], [-12.22, 5.26, 17.24], [-10.72, 6.21, 18.36], [-6.1, 1.76, 7.08], [-4.58, 0.88, 9.32], [-7.63, 7.93, 10.48], [-6.1, 1.76, 11.63], [-4.58, 0.88, 13.88], [-6.12, 1.81, 16.16], [-6.11, 0.03, 17.26], [-4.59, 0.86, 18.42], [-7.62, 4.4, 7.08], [-6.1, 3.52, 9.32], [-7.63, 2.64, 10.48], [-7.63, 4.4, 11.63], [-6.1, 3.52, 13.88], [-7.63, 4.41, 16.16], [-7.63, 2.69, 17.38], [-6.09, 3.57, 18.51], [-9.15, 7.05, 7.08], [-7.63, 6.17, 9.32], [-9.15, 5.29, 10.48], [-9.15, 7.05, 11.63], [-7.63, 6.17, 13.88], [-9.15, 7.06, 16.12], [-9.16, 5.3, 17.29], [-7.63, 6.23, 18.38], [-3.05, 1.76, 7.08], [-1.52, 0.88, 9.32], [-4.58, 7.93, 10.48], [-3.05, 1.76, 11.63], [-1.53, 0.88, 13.88], [-3.06, 1.77, 16.13], [-3.06, 0.01, 17.24], [-1.54, 0.82, 18.43], [-4.57, 4.4, 7.08], [-3.05, 3.52, 9.32], [-4.58, 2.64, 10.48], [-4.58, 4.4, 11.63], [-3.05, 3.52, 13.88], [-4.59, 4.4, 16.13], [-4.58, 2.66, 17.34], [-3.03, 3.51, 18.4], [-6.1, 7.05, 7.08], [-4.58, 6.17, 9.32], [-6.1, 5.29, 10.48], [-6.1, 7.05, 11.63], [-4.58, 6.17, 13.88], [-6.11, 7.06, 16.11], [-6.1, 5.29, 17.29], [-4.55, 6.2, 18.34], [-15.25, 1.76, 7.08], [-13.73, 0.88, 9.32], [-16.78, 7.93, 10.48], [-15.26, 1.76, 11.63], [-13.73, 0.88, 13.88], [-15.25, 1.73, 16.14], [-1.52, 7.9, 17.26], [-13.73, 0.81, 18.46], [-1.52, 4.4, 7.08], [-15.26, 3.52, 9.32], [-1.52, 2.64, 10.48], [-1.52, 4.4, 11.63], [-15.26, 3.52, 13.88], [-1.53, 4.36, 16.1], [-1.52, 2.61, 17.29], [-15.26, 3.5, 18.37], [-3.05, 7.05, 7.08], [-1.52, 6.17, 9.32], [-3.05, 5.29, 10.48], [-3.05, 7.05, 11.63], [-1.53, 6.17, 13.88], [-3.05, 7.04, 16.1], [-3.04, 5.26, 17.23], [-1.51, 6.13, 18.33], [-4.1, 0.41, 33.24], [-3.76, 6.17, 32.84], [-1.89, 4.0, 32.43], [-2.16, 1.3, 31.19], [-1.84, 6.66, 30.63], [-3.81, 4.06, 30.21], [-4.06, 1.36, 28.96], [-3.74, 7.13, 28.26], [-1.88, 4.88, 28.16], [-2.18, 0.53, 25.63], [-1.85, 6.22, 25.53], [-3.79, 4.01, 24.86], [-4.09, 1.31, 23.48], [-3.76, 6.65, 23.19], [-1.9, 4.08, 22.66], [-2.22, 1.56, 21.14], [-5.68, 7.14, 20.92], [-3.82, 4.93, 20.69], [-7.92, 0.41, 33.24], [-7.57, 6.17, 32.84], [-5.7, 4.0, 32.43], [-5.97, 1.3, 31.19], [-5.65, 6.66, 30.63], [-7.62, 4.06, 30.21], [-7.88, 1.36, 28.96], [-7.56, 7.13, 28.26], [-5.7, 4.88, 28.16], [-5.99, 0.53, 25.63], [-5.66, 6.22, 25.53], [-7.61, 4.0, 24.91], [-7.83, 1.32, 23.47], [-7.56, 6.62, 23.2], [-5.74, 3.97, 22.7], [-5.99, 1.51, 20.95], [-9.46, 7.11, 20.91], [-7.61, 4.82, 20.71], [-11.73, 0.41, 33.24], [-11.39, 6.17, 32.84], [-9.52, 4.0, 32.43], [-9.79, 1.3, 31.19], [-9.47, 6.66, 30.63], [-11.44, 4.06, 30.21], [-11.69, 1.36, 28.96], [-11.37, 7.13, 28.26], [-9.51, 4.88, 28.16], [-9.81, 0.53, 25.63], [-9.48, 6.22, 25.53], [-11.45, 4.02, 24.88], [-11.66, 1.35, 23.53], [-11.37, 6.65, 23.19], [-9.51, 4.0, 22.73], [-9.74, 1.53, 21.12], [-13.2, 7.27, 20.93], [-11.4, 4.89, 20.7], [-0.29, 0.41, 33.24], [-15.2, 6.17, 32.84], [-13.33, 4.0, 32.43], [-13.6, 1.3, 31.19], [-13.28, 6.66, 30.63], [-15.25, 4.06, 30.21], [-15.51, 1.36, 28.96], [-15.19, 7.13, 28.26], [-13.33, 4.88, 28.16], [-13.62, 0.53, 25.63], [-13.29, 6.22, 25.53], [-15.26, 4.03, 24.86], [-0.28, 1.36, 23.53], [-15.19, 6.68, 23.19], [-13.36, 4.09, 22.68], [-13.61, 1.5, 21.27], [-1.89, 7.3, 20.94], [-15.23, 5.11, 20.62]], "relaxed_positions_A": [[-12.2, 1.76, 7.08], [-10.68, 0.88, 9.32], [-13.73, 7.93, 10.48], [-12.21, 1.76, 11.63], [-10.68, 0.88, 13.88], [-12.19, 1.75, 16.17], [-13.72, 7.92, 17.27], [-10.66, 0.82, 18.46], [-13.73, 4.4, 7.08], [-12.21, 3.52, 9.32], [-13.73, 2.64, 10.48], [-13.73, 4.4, 11.63], [-12.21, 3.52, 13.88], [-13.72, 4.37, 16.12], [-13.73, 2.6, 17.33], [-12.23, 3.51, 18.42], [-15.25, 7.05, 7.08], [-13.73, 6.17, 9.32], [-15.26, 5.29, 10.48], [-15.26, 7.05, 11.63], [-13.73, 6.17, 13.88], [-15.25, 7.04, 16.11], [-15.25, 5.25, 17.23], [-13.74, 6.15, 18.37], [-9.15, 1.76, 7.08], [-7.63, 0.88, 9.32], [-10.68, 7.93, 10.48], [-9.15, 1.76, 11.63], [-7.63, 0.88, 13.88], [-9.14, 1.8, 16.19], [-9.14, 0.03, 17.27], [-7.63, 0.86, 18.48], [-10.68, 4.4, 7.08], [-9.15, 3.52, 9.32], [-10.68, 2.64, 10.48], [-10.68, 4.4, 11.63], [-9.16, 3.52, 13.88], [-10.67, 4.39, 16.16], [-10.68, 2.64, 17.38], [-9.18, 3.58, 18.52], [-12.2, 7.05, 7.08], [-10.68, 6.17, 9.32], [-12.21, 5.29, 10.48], [-12.21, 7.05, 11.63], [-10.68, 6.17, 13.88], [-12.2, 7.05, 16.12], [-12.21, 5.26, 17.27], [-10.7, 6.22, 18.38], [-6.1, 1.76, 7.08], [-4.58, 0.88, 9.32], [-7.63, 7.93, 10.48], [-6.1, 1.76, 11.63], [-4.58, 0.88, 13.88], [-6.11, 1.81, 16.19], [-6.11, 0.04, 17.29], [-4.58, 0.85, 18.45], [-7.62, 4.4, 7.08], [-6.1, 3.52, 9.32], [-7.63, 2.64, 10.48], [-7.63, 4.4, 11.63], [-6.1, 3.52, 13.88], [-7.63, 4.4, 16.19], [-7.63, 2.67, 17.41], [-6.09, 3.57, 18.53], [-9.15, 7.05, 7.08], [-7.63, 6.17, 9.32], [-9.15, 5.29, 10.48], [-9.15, 7.05, 11.63], [-7.63, 6.17, 13.88], [-9.15, 7.06, 16.13], [-9.16, 5.29, 17.31], [-7.63, 6.24, 18.41], [-3.05, 1.76, 7.08], [-1.52, 0.88, 9.32], [-4.58, 7.93, 10.48], [-3.05, 1.76, 11.63], [-1.53, 0.88, 13.88], [-3.06, 1.77, 16.15], [-3.06, 0.01, 17.26], [-1.54, 0.82, 18.45], [-4.57, 4.4, 7.08], [-3.05, 3.52, 9.32], [-4.58, 2.64, 10.48], [-4.58, 4.4, 11.63], [-3.05, 3.52, 13.88], [-4.59, 4.39, 16.15], [-4.57, 2.66, 17.36], [-3.02, 3.52, 18.41], [-6.1, 7.05, 7.08], [-4.58, 6.17, 9.32], [-6.1, 5.29, 10.48], [-6.1, 7.05, 11.63], [-4.58, 6.17, 13.88], [-6.11, 7.06, 16.12], [-6.1, 5.29, 17.31], [-4.56, 6.22, 18.36], [-15.25, 1.76, 7.08], [-13.73, 0.88, 9.32], [-16.78, 7.93, 10.48], [-15.26, 1.76, 11.63], [-13.73, 0.88, 13.88], [-15.25, 1.73, 16.15], [-1.52, 7.9, 17.27], [-13.73, 0.81, 18.47], [-1.52, 4.4, 7.08], [-15.26, 3.52, 9.32], [-1.52, 2.64, 10.48], [-1.52, 4.4, 11.63], [-15.26, 3.52, 13.88], [-1.53, 4.37, 16.11], [-1.52, 2.61, 17.31], [-15.26, 3.49, 18.37], [-3.05, 7.05, 7.08], [-1.52, 6.17, 9.32], [-3.05, 5.29, 10.48], [-3.05, 7.05, 11.63], [-1.53, 6.17, 13.88], [-3.05, 7.04, 16.11], [-3.04, 5.26, 17.26], [-1.51, 6.14, 18.36], [-4.1, 0.42, 33.28], [-3.75, 6.18, 32.88], [-1.89, 4.0, 32.47], [-2.15, 1.3, 31.24], [-1.84, 6.66, 30.67], [-3.8, 4.06, 30.25], [-4.06, 1.36, 29.01], [-3.74, 7.13, 28.3], [-1.88, 4.89, 28.2], [-2.18, 0.54, 25.68], [-1.84, 6.22, 25.58], [-3.79, 4.03, 24.9], [-4.07, 1.33, 23.53], [-3.76, 6.66, 23.21], [-1.93, 4.02, 22.7], [-2.21, 1.48, 21.21], [-5.69, 7.1, 20.94], [-3.83, 4.9, 20.7], [-7.91, 0.42, 33.28], [-7.57, 6.18, 32.88], [-5.7, 4.0, 32.47], [-5.97, 1.3, 31.24], [-5.65, 6.66, 30.67], [-7.62, 4.06, 30.25], [-7.88, 1.36, 29.01], [-7.55, 7.13, 28.3], [-5.69, 4.89, 28.2], [-5.99, 0.54, 25.68], [-5.66, 6.22, 25.58], [-7.62, 4.01, 24.95], [-7.81, 1.32, 23.5], [-7.55, 6.62, 23.22], [-5.75, 3.95, 22.75], [-5.96, 1.5, 21.0], [-9.44, 7.08, 20.94], [-7.62, 4.77, 20.73], [-11.73, 0.42, 33.28], [-11.38, 6.18, 32.88], [-9.52, 4.0, 32.47], [-9.78, 1.3, 31.24], [-9.47, 6.66, 30.67], [-11.43, 4.06, 30.25], [-11.69, 1.36, 29.01], [-11.37, 7.13, 28.3], [-9.51, 4.89, 28.2], [-9.81, 0.54, 25.68], [-9.47, 6.22, 25.58], [-11.45, 4.03, 24.92], [-11.65, 1.35, 23.55], [-11.36, 6.66, 23.21], [-9.52, 3.96, 22.77], [-9.73, 1.5, 21.16], [-13.23, 7.26, 20.95], [-11.4, 4.88, 20.72], [-0.28, 0.42, 33.28], [-15.2, 6.18, 32.88], [-13.33, 4.0, 32.47], [-13.6, 1.3, 31.24], [-13.28, 6.66, 30.67], [-15.25, 4.06, 30.25], [-15.51, 1.36, 29.01], [-15.18, 7.13, 28.3], [-13.32, 4.89, 28.2], [-13.62, 0.54, 25.68], [-13.29, 6.22, 25.58], [-15.26, 4.05, 24.9], [-0.26, 1.36, 23.57], [-15.19, 6.67, 23.19], [-13.36, 4.04, 22.73], [-13.61, 1.49, 21.33], [-1.84, 7.27, 20.94], [-15.23, 5.04, 20.65]], "largest_force_eV_per_A": 0.063}, "run_times": ["structure search with the learned potential PET-MAD and D3 (192 atoms): 240 s on 16 vCPUs (AMD EPYC).", "r²SCAN+rVV10 relaxation of a slab in our DFT code, 5 runs (72 to 192 atoms): 97 to 1,106 s each on 16 vCPUs (AMD EPYC, Intel Xeon).", "r²SCAN+rVV10 single point of a slab in our DFT code, 5 runs (72 to 192 atoms): 52 to 387 s each on 16 vCPUs (AMD EPYC, Intel Xeon)."]}